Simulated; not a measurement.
{"formula": "Cu2InO4", "space_group": "I4_1/a", "property": "a calculation that gave no result", "of": {"calculation": "the phonons' Boltzmann equation", "settings": {"functional": "r2SCAN", "temperature": 300, "grain": 100}}, "method": {"name": "the phonons' Boltzmann equation, for the crystal as relaxed in r²SCAN", "program": "dft"}, "notes": ["The remaining notes are on the crystal's structure and ground state.", "r²SCAN can choose the wrong magnetic order, or give one to a crystal that really has none."], "caution": "The crystal's structure or ground state is in some doubt; see the notes after the results.", "structure": {"origin_choice": 2, "cell": {"a": 5.503, "c": 9.534}, "sites": [["Cu", "8c", 0, 0, 0], ["In", "4b", 0, 0.25, 0.625], ["O", "16f", 0.1556, 0.0484, 0.8257]], "relaxed_in": "r²SCAN", "starting_structure": "a calculated one, made by putting other elements into a structure from the Materials Project or the Crystallography Open Database and relaxing it with the learned potential PET-OMat"}, "ground_state": {"method": "r²SCAN", "program": "dft", "energy_above_hull_meV_per_atom": 2, "magnetic_order": "antiferromagnetic"}, "notes_on_the_results": {"notes": ["The conductivity isn't settled, since in 2 of the first 2 pairs of displaced supercells the electrons settled with other magnetic moments than the crystal's at rest.", "The remaining notes are on the crystal's structure and ground state.", "In its magnetic order, a distortion strains the crystal by up to 1.8% and shifts atoms by up to 0.04 Å, which is averaged out in the structure that is given.", "Without a U, the gap in r²SCAN of a compound with moments on an open d shell can be several times too narrow."]}, "run_times": {"this_calculation": ["Drawing of randomly displaced supercells: 2 s on 4 vCPUs (AMD EPYC).", "r²SCAN single point, 4 runs (spin-polarised): from 76 s (42 atoms, 32 k-points) to 3.6 min (70 atoms, 24 k-points) on 16 vCPUs (AMD EPYC), summing to 9.8 min.", "Together these used 2.6 vCPU-hours."]}}